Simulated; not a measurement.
{"formula": "Ga2Ge2O7", "space_group": "C2/m", "property": "Seebeck coefficient against doping and temperature", "of": {"carriers": "electrons"}, "method": {"name": "Boltzmann equation at a constant relaxation time, on HSE06's bands with spin–orbit coupling, as our own script fitted them to its levels and r²SCAN's", "program": "The DFT code and BoltzTraP2 26.3.1", "known_error": "In our only tests with gaps over 1 eV in r²SCAN, on three oxides and TiCoSb, whose gaps reach 2.2 eV, it fell short of all 14 measured coefficients, typically by a third."}, "notes": ["BoltzTraP2 interpolated the bands from 303 k-points that symmetry leaves distinct, and misses further points near the edges by about 1 meV.", "Each mass is that of one parabolic band with as many electrons and the same conductivity or Seebeck coefficient.", "The values without an axis are for grains of all orientations side by side. In so low a symmetry the axes are the conductivity's principal ones, which are found anew at each doping and temperature.", "While one sign of carrier conducts, the coefficient depends on how the relaxation time changes with energy, and not on its length. The second set of values has scattering in proportion to the density of states, which in doped crystals missed measurements by more, nearly always falling short, and sometimes had the wrong sign.", "The highest power factor is sought among the dopings of 10¹⁷ to 10²¹ per cm³ that give the coefficient the carriers' own sign, and leave the Fermi level within 0.5 eV of the gap.", "Doping only moves the Fermi level in the static crystal's bands, which is crude at 10²¹ per cm³. Phonon drag and polarons are left out, and whether the crystal can be so doped or so heated isn't calculated.", "The remaining notes are on the crystal's structure and ground state.", "The gap in r²SCAN is typically 20 to 30% too narrow, by our tests."], "caution": "Some of these results are doubtful; see the notes after them.", "values": {"net_doping_per_cm3": [1e+18, 1e+19, 1e+20, 1e+21], "seebeck_coefficient_microvolt_per_K": {"300 K": [-336, -154, -42, null], "600 K": [-426, -233, -81, null], "900 K": [-479, -284, -115, null]}, "seebeck_coefficient_with_scattering_by_density_of_states_microvolt_per_K": {"300 K": [-288, -116, -24, null], "600 K": [-377, -188, -50, null], "900 K": [-429, -235, -76, null]}, "seebeck_coefficient_by_axis_microvolt_per_K": {"best conducting": {"300 K": [-336, -154, -42, null], "600 K": [-426, -234, -81, null], "900 K": [-479, -284, -115, null]}, "second": {"300 K": [-336, -154, -41, null], "600 K": [-425, -233, -80, null], "900 K": [-478, -284, -114, null]}, "third": {"300 K": [-336, -154, -42, null], "600 K": [-426, -234, -81, null], "900 K": [-479, -284, -115, null]}}, "conductivity_over_relaxation_time_1e18_per_ohm_m_s": {"300 K": [0.095, 0.94, 8.7, null], "600 K": [0.092, 0.91, 8.6, null], "900 K": [0.089, 0.89, 8.4, null]}, "conductivity_over_relaxation_time_by_axis_1e18_per_ohm_m_s": {"best conducting": {"300 K": [0.098, 0.97, 9.0, null], "600 K": [0.095, 0.95, 8.9, null], "900 K": [0.093, 0.92, 8.7, null]}, "second": {"300 K": [0.095, 0.93, 8.6, null], "600 K": [0.092, 0.91, 8.5, null], "900 K": [0.089, 0.88, 8.3, null]}, "third": {"300 K": [0.091, 0.9, 8.4, null], "600 K": [0.089, 0.88, 8.3, null], "900 K": [0.087, 0.86, 8.2, null]}}, "fermi_level_above_the_conduction_band_bottom_eV": {"300 K": [-0.03, 0.05, 0.25, null], "600 K": [-0.12, 0.01, 0.25, null], "900 K": [-0.24, -0.05, 0.23, null]}, "conductivity_mass_in_electron_masses": {"300 K": [0.3, 0.3, 0.33, null], "600 K": [0.31, 0.31, 0.33, null], "900 K": [0.32, 0.32, 0.34, null]}, "seebeck_mass_in_electron_masses": {"300 K": [0.29, 0.29, 0.3, null], "600 K": [0.29, 0.3, 0.3, null], "900 K": [0.3, 0.3, 0.31, null]}, "highest_power_factor_over_relaxation_time_1e10_W_per_m_K2_s": {"300 K": 2.2, "600 K": 6.2, "900 K": 11}, "doping_at_that_power_factor_per_cm3": {"300 K": 1e+19, "600 K": 4e+19, "900 K": 7e+19}, "seebeck_coefficient_at_that_power_factor_microvolt_per_K": {"300 K": -130, "600 K": -135, "900 K": -136}, "gap_of_these_bands_eV": 4.45}, "structure": {"cell": {"a": 6.114, "b": 8.454, "c": 4.888, "beta": 101.78}, "sites": [["Ga", "4g", 0, 0.309, 0], ["Ge", "4i", 0.2488, 0, 0.3944], ["O", "2c", 0, 0, 0.5], ["O", "4i", 0.4291, 0, 0.7354], ["O", "8j", 0.2362, 0.1771, 0.2017]], "relaxed_in": "r²SCAN", "starting_structure": "a calculated one from the Open Quantum Materials Database"}, "ground_state": {"method": "r²SCAN", "program": "dft", "energy_above_hull_meV_per_atom": 82, "magnetic_order": "none"}, "notes_on_the_results": {"notes": ["The bands are r²SCAN's, corrected by a fit to HSE06's own levels at 48 k-points. Near the edges the fit misses a point that is left out of it by about 4 meV, on average.", "The bands have a gap of 4.45 eV, against a gap of 3.32 eV in r²SCAN with spin–orbit coupling.", "Within 0.3 eV of their bottom, the conduction bands have minima at Γ (one valley).", "A null Seebeck coefficient at one doping is where the Fermi level would lie over 0.5 eV beyond the gap, which wasn't calculated.", "The remaining notes are on the crystal's structure and ground state.", "Another structure of this formula, one built by analogy in space group C2/c, lies 47 meV per atom below the crystal."]}, "run_times": {"this_property": ["r²SCAN+SOC single point with band energies, 6 runs (11 atoms, 80 k-points): from 8 s (bands at 14 k-points) to 19 s (bands at 97 k-points) on 16 vCPUs (AMD EPYC), summing to 82 s.", "Gaussian-process model of a hybrid's correction to the bands, 3 runs: 1 to 2 s each on 4 vCPUs (AMD EPYC), summing to 5 s.", "HSE06+SOC single point with band energies, 2 runs (11 atoms, 36 k-points, light settings): 50 s (bands at 19 k-points) and 55 s (bands at 15 k-points) on 16 vCPUs (AMD EPYC).", "BoltzTraP2, band interpolation and Boltzmann transport (11 atoms, 8 bands, 303 irreducible k-points): 6 s on 4 vCPUs (AMD EPYC).", "BoltzTraP2, band interpolation and search for valleys (11 atoms, 8 bands, 303 irreducible k-points): 4 s on 4 vCPUs (AMD EPYC).", "Together these used 51 vCPU-minutes."]}}